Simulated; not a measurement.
{"series": "dissociative adsorption, as the crystal changes (reaction: GeH₃C₄H₉(g) → GeH₂C₄H₉* + H*; face: (001)-2×1; cover of the other sites: none; site: the two atoms of one dimer)", "what_changes": "the crystal", "about": "These values are gathered from the members' own records, and the series may have further members that aren't given here. A pair of members is compared in the methods that have both. The methods disagree on it if two put it in opposite orders, each by more than any stated margin, and it's otherwise too close to tell if one is within that margin. Signs are counted likewise. A percentage is null where the mean size is within the margin. Agreement between methods doesn't show that they're right.", "quantities": [{"quantity": "the barrier from the lowest earlier minimum on the surface to the saddle, in eV", "methods_and_checks": ["Plane-wave PAW DFT on slabs in the DFT code, with no zero-point terms. A learned potential proposed the structures, r²SCAN+rVV10 converged them, and any other method is a single point on those. This sort of step missed our check against measurements. Against 3 measured activation energies of hydrides' and HCl's sticking on Si(001) and Ge(001), with zero-point terms added and the lowest of our mechanisms for each, r²SCAN+rVV10 was off by 0.33 eV on average (98% of their mean size), and too low in each. On the same structures the error was 0.26 eV (77%) in HSE06-D3(BJ), 0.21 eV (62%) in rev-vdW-DF2, 0.19 eV (57%) in RPBE. An apparent activation energy of sticking is only a rough measure of the saddle's energy from the gas. RPBE has no dispersion term, so can put a state that dispersion binds, as it does a large adsorbed molecule, far too high. The methods' agreement is therefore also counted without it."], "members": [{"member": "Ge, at the two atoms of one dimer (bare Ge and bare Ge)", "r²SCAN+rVV10": 0.59, "HSE06-D3(BJ)": 0.65, "rev-vdW-DF2": 0.63, "RPBE": 0.57}, {"member": "Si, at the two atoms of one dimer (bare Si and bare Si)", "r²SCAN+rVV10": 0.31, "HSE06-D3(BJ)": 0.32, "rev-vdW-DF2": 0.33, "RPBE": 0.26}], "agreement": {"margin": 0.03, "all methods but RPBE": {"on_each_member's_sign": {"agree": 2, "disagree": 0}, "on_each_pair's_order": {"agree": 1, "disagree": 0}}, "all methods": {"on_each_member's_sign": {"agree": 2, "disagree": 0}, "on_each_pair's_order": {"agree": 1, "disagree": 0}}, "HSE06-D3(BJ) against r²SCAN+rVV10": {"on_each_member's_sign": {"agree": 2, "disagree": 0}, "on_each_pair's_order": {"agree": 1, "disagree": 0}, "mean_difference": 0.035, "mean_absolute_difference_as_percent_of_the_mean_size": 7.8, "mean_absolute_difference_in_changes_between_members_as_percent_of_their_mean_size": 17.9}, "rev-vdW-DF2 against r²SCAN+rVV10": {"on_each_member's_sign": {"agree": 2, "disagree": 0}, "on_each_pair's_order": {"agree": 1, "disagree": 0}, "mean_difference": 0.03, "mean_absolute_difference_as_percent_of_the_mean_size": 6.7, "mean_absolute_difference_in_changes_between_members_as_percent_of_their_mean_size": 7.1}, "RPBE against r²SCAN+rVV10": {"on_each_member's_sign": {"agree": 2, "disagree": 0}, "on_each_pair's_order": {"agree": 1, "disagree": 0}, "mean_difference": -0.035, "mean_absolute_difference_as_percent_of_the_mean_size": 7.8, "mean_absolute_difference_in_changes_between_members_as_percent_of_their_mean_size": 10.7}}}, {"quantity": "the largest rise on the whole way from the reactants to the products, any desorption included, in eV", "methods_and_checks": ["Plane-wave PAW DFT on slabs in the DFT code, with no zero-point terms. A learned potential proposed the structures, r²SCAN+rVV10 converged them, and any other method is a single point on those. This sort of step missed our check against measurements. Against 3 measured activation energies of hydrides' and HCl's sticking on Si(001) and Ge(001), with zero-point terms added and the lowest of our mechanisms for each, r²SCAN+rVV10 was off by 0.33 eV on average (98% of their mean size), and too low in each. On the same structures the error was 0.26 eV (77%) in HSE06-D3(BJ), 0.21 eV (62%) in rev-vdW-DF2, 0.19 eV (57%) in RPBE. An apparent activation energy of sticking is only a rough measure of the saddle's energy from the gas. RPBE has no dispersion term, so can put a state that dispersion binds, as it does a large adsorbed molecule, far too high. The methods' agreement is therefore also counted without it."], "members": [{"member": "Ge, at the two atoms of one dimer (bare Ge and bare Ge)", "r²SCAN+rVV10": 0.59, "HSE06-D3(BJ)": 0.65, "rev-vdW-DF2": 0.63, "RPBE": 0.76}, {"member": "Si, at the two atoms of one dimer (bare Si and bare Si)", "r²SCAN+rVV10": 0.31, "HSE06-D3(BJ)": 0.32, "rev-vdW-DF2": 0.33, "RPBE": 0.26}], "agreement": {"margin": 0.03, "all methods but RPBE": {"on_each_member's_sign": {"agree": 2, "disagree": 0}, "on_each_pair's_order": {"agree": 1, "disagree": 0}}, "all methods": {"on_each_member's_sign": {"agree": 2, "disagree": 0}, "on_each_pair's_order": {"agree": 1, "disagree": 0}}, "HSE06-D3(BJ) against r²SCAN+rVV10": {"on_each_member's_sign": {"agree": 2, "disagree": 0}, "on_each_pair's_order": {"agree": 1, "disagree": 0}, "mean_difference": 0.035, "mean_absolute_difference_as_percent_of_the_mean_size": 7.8, "mean_absolute_difference_in_changes_between_members_as_percent_of_their_mean_size": 17.9}, "rev-vdW-DF2 against r²SCAN+rVV10": {"on_each_member's_sign": {"agree": 2, "disagree": 0}, "on_each_pair's_order": {"agree": 1, "disagree": 0}, "mean_difference": 0.03, "mean_absolute_difference_as_percent_of_the_mean_size": 6.7, "mean_absolute_difference_in_changes_between_members_as_percent_of_their_mean_size": 7.1}, "RPBE against r²SCAN+rVV10": {"on_each_member's_sign": {"agree": 2, "disagree": 0}, "on_each_pair's_order": {"agree": 1, "disagree": 0}, "mean_difference": 0.06, "mean_absolute_difference_as_percent_of_the_mean_size": 24.4, "mean_absolute_difference_in_changes_between_members_as_percent_of_their_mean_size": 78.6}}}, {"quantity": "the saddle's energy from the gas, in eV", "methods_and_checks": ["Plane-wave PAW DFT on slabs in the DFT code, with no zero-point terms. A learned potential proposed the structures, r²SCAN+rVV10 converged them, and any other method is a single point on those. This sort of step missed our check against measurements. Against 3 measured activation energies of hydrides' and HCl's sticking on Si(001) and Ge(001), with zero-point terms added and the lowest of our mechanisms for each, r²SCAN+rVV10 was off by 0.33 eV on average (98% of their mean size), and too low in each. On the same structures the error was 0.26 eV (77%) in HSE06-D3(BJ), 0.21 eV (62%) in rev-vdW-DF2, 0.19 eV (57%) in RPBE. An apparent activation energy of sticking is only a rough measure of the saddle's energy from the gas. RPBE has no dispersion term, so can put a state that dispersion binds, as it does a large adsorbed molecule, far too high. The methods' agreement is therefore also counted without it."], "members": [{"member": "Ge, at the two atoms of one dimer (bare Ge and bare Ge)", "r²SCAN+rVV10": -0.16, "HSE06-D3(BJ)": -0.24, "rev-vdW-DF2": 0.01, "RPBE": 0.76}, {"member": "Si, at the two atoms of one dimer (bare Si and bare Si)", "r²SCAN+rVV10": -0.54, "HSE06-D3(BJ)": -0.7, "rev-vdW-DF2": -0.48, "RPBE": 0.26}], "agreement": {"margin": 0.03, "all methods but RPBE": {"on_each_member's_sign": {"agree": 1, "disagree": 0, "too_close_to_tell": 1}, "on_each_pair's_order": {"agree": 1, "disagree": 0}}, "all methods": {"on_each_member's_sign": {"agree": 0, "disagree": 2}, "on_each_pair's_order": {"agree": 1, "disagree": 0}}, "HSE06-D3(BJ) against r²SCAN+rVV10": {"on_each_member's_sign": {"agree": 2, "disagree": 0}, "on_each_pair's_order": {"agree": 1, "disagree": 0}, "mean_difference": -0.12, "mean_absolute_difference_as_percent_of_the_mean_size": 34.3, "mean_absolute_difference_in_changes_between_members_as_percent_of_their_mean_size": 21.1}, "rev-vdW-DF2 against r²SCAN+rVV10": {"on_each_member's_sign": {"agree": 1, "disagree": 0, "too_close_to_tell": 1}, "on_each_pair's_order": {"agree": 1, "disagree": 0}, "mean_difference": 0.115, "mean_absolute_difference_as_percent_of_the_mean_size": 32.9, "mean_absolute_difference_in_changes_between_members_as_percent_of_their_mean_size": 28.9}, "RPBE against r²SCAN+rVV10": {"on_each_member's_sign": {"agree": 0, "disagree": 2}, "on_each_pair's_order": {"agree": 1, "disagree": 0}, "mean_difference": 0.86, "mean_absolute_difference_as_percent_of_the_mean_size": 245.7, "mean_absolute_difference_in_changes_between_members_as_percent_of_their_mean_size": 31.6}}}, {"quantity": "the adsorption energy, in eV", "methods_and_checks": ["Plane-wave PAW DFT on slabs in the DFT code, with no zero-point terms. A learned potential proposed the structures, r²SCAN+rVV10 converged them, and any other method is a single point on those. This sort of step missed our check against measurements. Against 3 measured activation energies of hydrides' and HCl's sticking on Si(001) and Ge(001), with zero-point terms added and the lowest of our mechanisms for each, r²SCAN+rVV10 was off by 0.33 eV on average (98% of their mean size), and too low in each. On the same structures the error was 0.26 eV (77%) in HSE06-D3(BJ), 0.21 eV (62%) in rev-vdW-DF2, 0.19 eV (57%) in RPBE. An apparent activation energy of sticking is only a rough measure of the saddle's energy from the gas. RPBE has no dispersion term, so can put a state that dispersion binds, as it does a large adsorbed molecule, far too high. The methods' agreement is therefore also counted without it."], "members": [{"member": "Ge, at the two atoms of one dimer (bare Ge and bare Ge)", "r²SCAN+rVV10": -0.75, "HSE06-D3(BJ)": -0.89, "rev-vdW-DF2": -0.63, "RPBE": 0.19}, {"member": "Si, at the two atoms of one dimer (bare Si and bare Si)", "r²SCAN+rVV10": -0.85, "HSE06-D3(BJ)": -1.01, "rev-vdW-DF2": -0.8, "RPBE": 0.0}], "agreement": {"margin": 0.03, "all methods but RPBE": {"on_each_member's_sign": {"agree": 2, "disagree": 0}, "on_each_pair's_order": {"agree": 1, "disagree": 0}}, "all methods": {"on_each_member's_sign": {"agree": 0, "disagree": 1, "too_close_to_tell": 1}, "on_each_pair's_order": {"agree": 1, "disagree": 0}}, "HSE06-D3(BJ) against r²SCAN+rVV10": {"on_each_member's_sign": {"agree": 2, "disagree": 0}, "on_each_pair's_order": {"agree": 1, "disagree": 0}, "mean_difference": -0.15, "mean_absolute_difference_as_percent_of_the_mean_size": 18.8, "mean_absolute_difference_in_changes_between_members_as_percent_of_their_mean_size": 20.0}, "rev-vdW-DF2 against r²SCAN+rVV10": {"on_each_member's_sign": {"agree": 2, "disagree": 0}, "on_each_pair's_order": {"agree": 1, "disagree": 0}, "mean_difference": 0.085, "mean_absolute_difference_as_percent_of_the_mean_size": 10.6, "mean_absolute_difference_in_changes_between_members_as_percent_of_their_mean_size": 70.0}, "RPBE against r²SCAN+rVV10": {"on_each_member's_sign": {"agree": 0, "disagree": 1, "too_close_to_tell": 1}, "on_each_pair's_order": {"agree": 1, "disagree": 0}, "mean_difference": 0.895, "mean_absolute_difference_as_percent_of_the_mean_size": 111.9, "mean_absolute_difference_in_changes_between_members_as_percent_of_their_mean_size": 90.0}}}, {"quantity": "the reaction energy, in eV", "methods_and_checks": ["Plane-wave PAW DFT on slabs in the DFT code, with no zero-point terms. A learned potential proposed the structures, r²SCAN+rVV10 converged them, and any other method is a single point on those. This sort of step missed our check against measurements. Against 3 measured activation energies of hydrides' and HCl's sticking on Si(001) and Ge(001), with zero-point terms added and the lowest of our mechanisms for each, r²SCAN+rVV10 was off by 0.33 eV on average (98% of their mean size), and too low in each. On the same structures the error was 0.26 eV (77%) in HSE06-D3(BJ), 0.21 eV (62%) in rev-vdW-DF2, 0.19 eV (57%) in RPBE. An apparent activation energy of sticking is only a rough measure of the saddle's energy from the gas. RPBE has no dispersion term, so can put a state that dispersion binds, as it does a large adsorbed molecule, far too high. The methods' agreement is therefore also counted without it."], "members": [{"member": "Ge, at the two atoms of one dimer (bare Ge and bare Ge)", "r²SCAN+rVV10": -1.97, "HSE06-D3(BJ)": -2.11, "rev-vdW-DF2": -1.58, "RPBE": -0.76}, {"member": "Si, at the two atoms of one dimer (bare Si and bare Si)", "r²SCAN+rVV10": -2.7, "HSE06-D3(BJ)": -2.84, "rev-vdW-DF2": -2.49, "RPBE": -1.62}], "agreement": {"margin": 0.03, "all methods but RPBE": {"on_each_member's_sign": {"agree": 2, "disagree": 0}, "on_each_pair's_order": {"agree": 1, "disagree": 0}}, "all methods": {"on_each_member's_sign": {"agree": 2, "disagree": 0}, "on_each_pair's_order": {"agree": 1, "disagree": 0}}, "HSE06-D3(BJ) against r²SCAN+rVV10": {"on_each_member's_sign": {"agree": 2, "disagree": 0}, "on_each_pair's_order": {"agree": 1, "disagree": 0}, "mean_difference": -0.14, "mean_absolute_difference_as_percent_of_the_mean_size": 6.0, "mean_absolute_difference_in_changes_between_members_as_percent_of_their_mean_size": 0.0}, "rev-vdW-DF2 against r²SCAN+rVV10": {"on_each_member's_sign": {"agree": 2, "disagree": 0}, "on_each_pair's_order": {"agree": 1, "disagree": 0}, "mean_difference": 0.3, "mean_absolute_difference_as_percent_of_the_mean_size": 12.8, "mean_absolute_difference_in_changes_between_members_as_percent_of_their_mean_size": 24.7}, "RPBE against r²SCAN+rVV10": {"on_each_member's_sign": {"agree": 2, "disagree": 0}, "on_each_pair's_order": {"agree": 1, "disagree": 0}, "mean_difference": 1.15, "mean_absolute_difference_as_percent_of_the_mean_size": 49.0, "mean_absolute_difference_in_changes_between_members_as_percent_of_their_mean_size": 17.8}}}]}